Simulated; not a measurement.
{"formula": "TlBa2YS5", "space_group": "Cmc2_1", "property": "orbital make-up of the electronic states", "method": {"name": "r²SCAN+rVV10, with Löwdin's projections of the states", "program": "our DFT code", "known_error": "In our tests on 61 crystals, our DFT code and VASP agreed within 0.05 eV on a centre and 1 point on a share nine times in ten, but another choice of orbitals often changes a share by 10 to 60% of itself, and typically moves a centre by 0.1 eV, or by 0.3 for an early metal's d and 0.7 for a metal's p."}, "notes": ["Our DFT code projects the states on free atoms' orbitals, made orthogonal by Löwdin's method, and our own script averages over energy, so counts and shares are approximate.", "A shell's centre is the mean energy of the middle 80% of its filled states, over all its element's atoms, and its marks are the means around their 10% and 90% points. Its count includes its share of the bonds, so a formally empty shell has one too.", "Energies are from the valence-band top, and states are counted down to −17 eV. A shell may have gaps between its marks, so its centre is a mean and needn't be a level. Weight in a distant band can pull a mark far out, and the centre too.", "The shares of the highest filled and the lowest empty state are means over any states that are degenerate with them. Those within 0.3 eV can differ, since a flatter band nearby can outweigh that state.", "The rest of the states lies in shells that aren't named, such as most elements' outer s, or in no orbital, as between the atoms. Most metals' empty p shells aren't projected on, so their neighbours' counts and shares take in part of that weight.", "The empty d shell of Ba is projected on for the shares, and not for the counts.", "The d shells of Ba and Y are wide enough to take in part of the neighbours' states, so their weight in the filled states can be too high.", "These states are calculated without spin–orbit coupling, which would split Ba 5p and Tl 6p.", "The remaining notes are on the crystal's structure and ground state.", "Without spin–orbit coupling, a narrow gap in r²SCAN+rVV10 of a compound of Sb, Te, Hg or Tl can be too wide as well as too narrow."], "values": {"filled_shells": {"Tl 6s": {"electrons_per_atom": 1.2, "centre_eV": -6.34, "lower_mark_eV": -12.2, "upper_mark_eV": -4.4}, "Tl 6p": {"electrons_per_atom": 1.5, "centre_eV": null, "lower_mark_eV": null, "upper_mark_eV": -1.5}, "Ba 5p": {"electrons_per_atom": 6.0, "centre_eV": -11.62, "lower_mark_eV": -12.4, "upper_mark_eV": -10.4}, "Y 4d": {"electrons_per_atom": 1.8, "centre_eV": null, "lower_mark_eV": null, "upper_mark_eV": -0.8}, "S 3p": {"electrons_per_atom": 5.0, "centre_eV": -1.44, "lower_mark_eV": -3.3, "upper_mark_eV": -0.4}}, "shares_within_0.3_eV_of_the_valence_band_top_percent": {"S 3p": 91, "Ba 5d": 3, "Y 4d": 2, "Tl 6p": 1, "the rest": 3}, "shares_within_0.3_eV_of_the_conduction_band_bottom_percent": {"S 3p": 42, "Tl 6s": 34, "Ba 5d": 5, "Tl 6p": 4, "Y 4d": 1, "the rest": 13}, "shares_of_the_highest_filled_state_percent": {"S 3p": 94, "Ba 5d": 1, "Tl 6p": 1, "Y 4d": 1, "the rest": 3}, "shares_of_the_lowest_empty_state_percent": {"S 3p": 37, "Tl 6s": 35, "Ba 5d": 6, "Tl 6p": 4, "Y 4d": 1, "the rest": 17}}, "structure": {"cell": {"a": 4.129, "b": 17.975, "c": 12.907}, "sites": [["Tl", "4a", 0, 0.038, 0], ["Ba", "4a", 0, 0.3625, 0.1357], ["Ba", "4a", 0, 0.3829, 0.7605], ["Y", "4a", 0, 0.2884, 0.4319], ["S", "4a", 0, 0.0074, 0.6787], ["S", "4a", 0, 0.1413, 0.4454], ["S", "4a", 0, 0.1853, 0.0742], ["S", "4a", 0, 0.2102, 0.7935], ["S", "4a", 0, 0.4476, 0.3867]], "relaxed_in": "r²SCAN+rVV10", "starting_structure": "a calculated one from the Alexandria database"}, "ground_state": {"method": "r²SCAN+rVV10", "program": "our DFT code", "energy_above_hull_meV_per_atom": 0, "magnetic_order": "none"}, "notes_on_the_results": {"notes": ["Part of Tl 6p lies far down, among the s bands, which pull its lower mark down to −12.9 eV, and can pull its centre too, which comes out at −5.34 eV, so neither is given as a value.", "Part of Y 4d lies far down, among the s bands, which pull its lower mark down to −11.1 eV, and can pull its centre too, which comes out at −2.82 eV, so neither is given as a value.", "The highest energy at which Ba 5p holds most of the states is −11.42 eV, with no empty range between that and the next filled states."]}, "run_times": {"this_property": ["Our DFT code, r²SCAN+rVV10 single point with density of states, 2 runs (18 atoms, 108 k-points, 980-point k-mesh for the density of states): 73 s to 4.7 min each on 16 vCPUs.", "Of these, the runs added for the analysis of the shells (methods run: r²SCAN+rVV10) used 75 vCPU-minutes.", "Of these, the runs added for the analysis of the band edges (methods run: r²SCAN+rVV10) used 19 vCPU-minutes.", "A calculation may also rest on runs that weren't added for it."]}}